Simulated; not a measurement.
{"formula": "CaAg2O4", "space_group": "Pbcm", "property": "Bader charges", "method": {"name": "r²SCAN, with Bader's analysis of the density", "program": "our DFT code", "known_error": "In our tests on over 100 crystals, our DFT code's and VASP's mean charges of an element differed by 0.01 e in the median, and by about 0.3 e at most, in perchlorates, where our DFT code's match a calculation with all the electrons."}, "notes": ["Sites are numbered by element in the order of the structure's list, and are given only where an element's atoms differ by 0.05 e or more.", "A Bader charge is not an oxidation state: in a salt it's usually smaller, and in an alloy it also counts how the atoms share the space.", "Our own script averages the atoms' charges, and gives any maximum of the density on a bond between two like atoms of a non-metal or metalloid to those atoms.", "The remaining notes are on the crystal's structure and ground state.", "In our tests on oxides and fluorides of Cu or Ag that is beyond divalent, the gap in r²SCAN was typically 45 to 65% narrower than HSE06's, which may itself be too wide."], "values": {"mean_charges_e": {"Ag": 1.17, "Ca": 1.62, "O": -0.99}, "charges_of_unlike_sites_e": {"O1": -0.95, "O2": -1.04, "O3": -0.99}, "mean_basin_volumes_Å3": {"Ag": 14.5, "Ca": 11.6, "O": 12.6}}, "structure": {"cell": {"a": 3.419, "b": 10.872, "c": 9.808}, "sites": [["Ag", "8e", 0.1497, 0.1139, 0.0697], ["Ca", "4d", 0.3802, 0.8505, 0.25], ["O", "4c", 0.4857, 0.25, 0], ["O", "4d", 0.123, 0.2001, 0.25], ["O", "8e", 0.1366, 0.0432, 0.6181]], "relaxed_in": "r²SCAN", "starting_structure": "a calculated one from the Materials Project"}, "ground_state": {"method": "r²SCAN", "program": "our DFT code", "energy_above_hull_meV_per_atom": 44, "magnetic_order": "none"}, "notes_on_the_results": {"notes": ["The remaining notes are on the crystal's structure and ground state.", "The crystal lies 44 meV per atom above another structure of this formula, one from the Materials Project in space group I4_1/a."]}, "run_times": {"this_property": ["Our DFT code, r²SCAN single point with Bader charges (28 atoms, 108 k-points): 12 s on 16 vCPUs (AMD EPYC)."]}}